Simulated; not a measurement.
{"formula": "AcScGa2O6", "space_group": "R-3", "property": "electric field gradients and quadrupole couplings", "method": {"name": "r²SCAN", "program": "dft", "known_error": "In our tests on 74 crystals, 83 quadrupole couplings of various elements lay typically 10% from the measured ones, and within 25% four times in five, though small ones can be far off."}, "notes": ["The gradients are for atoms at rest. Vzz is the tensor's principal value of largest size. A coupling is the size of eQVzz/h, for the isotope's tabulated quadrupole moment Q (Stone, IAEA, INDC(NDS)-0833, 2021).", "We haven't compared a gradient at Ac with measurement, so the known error doesn't cover it.", "The values leave out spin–orbit coupling.", "The remaining notes are on the crystal's structure and ground state.", "The gap in r²SCAN is typically 20 to 30% too narrow, by our tests."], "caution": "Some of these results are doubtful; see the notes after them.", "structure": {"cell": {"a": 5.229, "c": 17.776}, "sites": [["Sc", "3a", 0, 0, 0], ["Ga", "6c", 0, 0, 0.3189], ["Ac", "3b", 0, 0, 0.5], ["O", "18f", 0.0103, 0.3249, 0.3938]], "relaxed_in": "r²SCAN", "starting_structure": "a calculated one from the Alexandria database"}, "values": {"sites": {"Sc": {"Vzz_1e21_V_per_m2": 2.69, "asymmetry": 0.0, "isotope": "45Sc", "quadrupole_coupling_size_MHz": 14.3, "highest_NQR_line_MHz": 3.07}, "Ga": {"Vzz_1e21_V_per_m2": 4.81, "asymmetry": 0.0, "Vzz_axis": "along c", "isotope": "69Ga", "quadrupole_coupling_size_MHz": 19.9, "highest_NQR_line_MHz": 9.95}, "Ac": {"Vzz_1e21_V_per_m2": -80.3, "asymmetry": 0.0}, "O": {"Vzz_1e21_V_per_m2": -3.92, "asymmetry": 0.95, "isotope": "17O", "quadrupole_coupling_size_MHz": 2.43, "highest_NQR_line_MHz": 0.647}}}, "ground_state": {"method": "r²SCAN", "program": "dft", "energy_above_hull_meV_per_atom": 98, "magnetic_order": "none"}, "notes_on_the_results": {"notes": ["By Löwdin's projections, Ga's p orbital along the axis of Vzz holds 0.43 electrons, and the two across it 0.45 each on average. These counts move charge from anions to cations, so they compare only between sites with like neighbours, and to about 0.03 electron. In our tests an imbalance of under 0.2 electron followed the gradient poorly.", "Where the asymmetry is near 1, Vzz's sign and axis say little."]}, "run_times": {"this_property": ["r²SCAN single point with electric field gradients (10 atoms, 245 k-points): 6 s on 4 vCPUs (AMD EPYC).", "r²SCAN single point (10 atoms, 245 k-points): 7 s on 4 vCPUs (AMD EPYC).", "Together these used 52 vCPU-seconds."]}}